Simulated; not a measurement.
{"formula": "Mo2CrGa", "space_group": "Ama2", "property": "magnetic moments under pressure", "method": {"name": "r²SCAN, from cells of slightly less and more volume with the shape and atoms relaxed, at 0 K", "program": "dft", "known_error": "In our tests of r²SCAN on three strongly magnetic metals, the net moment's fall with pressure was within 12% of the measured one in two of them, but three times too small in YFe₂, and in 29 crystals whose d ln m/d ln V was 1 or more, another meta-GGA found no magnetic order in half, and typically differed by a factor of two in the rest."}, "notes": ["The remaining notes are on the crystal's structure and ground state.", "r²SCAN puts the magnetic metals Cr, Fe and Co too low in energy beside many of their compounds, so one that has been made can seem unstable, most of all where that element is among its competing phases.", "r²SCAN can give a metal moments that are too large, or that the real one lacks, and can choose the wrong order."], "structure": {"cell": {"a": 4.904, "b": 6.813, "c": 6.858}, "sites": [["Mo", "4a", 0, 0, 0], ["Mo", "4b", 0.25, 0.1242, 0.3696], ["Cr", "4b", 0.25, 0.3735, 0.118], ["Ga", "4b", 0.25, 0.2422, 0.7465]], "relaxed_in": "r²SCAN", "starting_structure": "a calculated one from the Open Quantum Materials Database"}, "values": {"log_moment_slope_with_log_volume": 4.62, "hydrostatic_bulk_modulus_GPa": 188}, "ground_state": {"method": "r²SCAN", "program": "dft", "energy_above_hull_meV_per_atom": 99, "magnetic_order": "antiferromagnetic"}, "notes_on_the_results": {"notes": ["With 2% less and more volume (steps of 0.02 in ln V), and the shape and atoms relaxed, in the same magnetic order, the pressure changes by +3.94 and −3.59 GPa, which is a bulk modulus of 188 GPa. Each 1% of volume changes a by 0.32%, b by 0.32% and c by 0.36%.", "The integral of the spin density's size, which is 0.63 μB per atom, changes by −9.50% when squeezed and by +8.97% when stretched, so d ln m/d ln V is 4.62."]}, "run_times": {"this_property": ["r²SCAN relaxation in a fixed cell, 6 runs (8 atoms, 700 k-points, spin-polarised): from 34 s (2 steps) to 63 s (3 steps) on 16 vCPUs (AMD EPYC), summing to 4.8 min."]}}